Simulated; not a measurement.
{"formula": "BiSBr", "space_group": "Pnma", "property": "the gap in a hybrid made for molecules, with unscreened exchange at long range", "method": {"name": "a long-range corrected hybrid, starting from the crystal as relaxed in r²SCAN+rVV10", "program": "dft", "settings": {"hybrid": "LC-wPBE"}, "run_in": "LC-ωPBE", "as_run": ["The DFT code calculated the crystal as relaxed in r²SCAN+rVV10, with no atom moved, in LC-ωPBE, which has no exact exchange at short range and 100% at long range, on PBE."], "in_general": "CAM-B3LYP (Yanai et al., 2004) and LC-ωPBE (Vydrov and Scuseria, 2006) lack a crystal's screening. Spin–orbit coupling and zero-point motion are left out. Allowing for those, in our tests CAM-B3LYP's gaps were 1 to 3 eV too wide in semiconductors and main-group oxides, and LC-ωPBE's 4 to 5, reaching 5 and 7 with partly filled d shells. CAM-B3LYP was within about 1 eV in alkali halides and alkaline-earth fluorides. The DFT code gives the levels and the moments. Our own scripts find the band edges, taking levels between the k-mesh's points from a like hybrid of shorter range.", "caveats": ["Spin–orbit coupling, which is left out, may narrow this gap. In our tests on 266 insulators with bismuth, pooled over methods from PBE and r²SCAN to hybrids and G₀W₀, it took 0.45 eV off the gap in the median, and up to 1.7."]}, "notes": ["The DFT code calculated the crystal as relaxed in r²SCAN+rVV10, with no atom moved, in LC-ωPBE, which has no exact exchange at short range and 100% at long range, on PBE."], "structure": {"cell": {"a": 8.23, "b": 4.06, "c": 9.821}, "sites": [["Bi", "4c", 0.1366, 0.25, 0.132], ["S", "4c", 0.3344, 0.25, 0.4483], ["Br", "4c", 0.0106, 0.25, 0.6742]], "relaxed_in": "r²SCAN+rVV10", "starting_structure": "a calculated one from the Materials Project"}, "values": {"band_gap_by_LC-ωPBE_in_eV": 7.11}, "notes_on_the_results": {"notes": ["Band gap (LC-ωPBE): 7.11 eV, indirect, from a point near k = (0, 0.19, 0) to a point near k = (0.22, 0, 0.36). The least direct gap is 7.32 eV, at Γ. Spin–orbit coupling, which is left out, may narrow this gap. In our tests on 266 insulators with bismuth, pooled over methods from PBE and r²SCAN to hybrids and G₀W₀, it took 0.45 eV off the gap in the median, and up to 1.7. r²SCAN+rVV10's own gap is 2.27 eV, and its least direct gap is 2.34 eV. Here k is in the reciprocal axes of the conventional cell."]}, "run_times": {"this_calculation": ["LC-ωPBE single point (12 atoms, 32 k-points): 61 s on 16 vCPUs (Intel Xeon).", "The DFT code, double-range-separated hybrid single point with band energies (12 atoms, 32 k-points, bands at 5 k-points): 2.1 min on 16 vCPUs (Intel Xeon).", "Together these used 50 vCPU-minutes."]}}